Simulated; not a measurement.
{"formula": "Cs2PaOI5", "space_group": "I4mm", "property": "band gap", "method": {"name": "HSE06, without phonons or spin–orbit coupling, but for the values that name the coupling", "program": "dft", "known_error": "In our three tests on gaps that end in an empty f level, HSE06 without spin–orbit coupling lay 0 to 1.1 eV above the measured optical gap."}, "notes": ["The change that spin–orbit coupling makes to the gap is from HSE06 made self-consistent with it.", "Coordinates of k are in the reciprocal axes of the conventional cell.", "The remaining notes are on the crystal's structure and ground state.", "Few compounds of Pa have been made, so a missing competing phase is likelier than usual."], "values": {"band_gap_eV": 3.36, "gap_type": "indirect, but nearly direct", "valence_top_at": "Γ", "conduction_bottom_at": "zone-boundary point k = (0.5, 0, 0.5)", "least_direct_gap_eV": 3.37, "least_direct_gap_at": "Γ", "band_gap_with_spin_orbit_eV": 2.94, "gap_type_with_spin_orbit": "indirect", "least_direct_gap_with_spin_orbit_eV": 3.0}, "structure": {"cell": {"a": 8.48, "c": 11.019}, "sites": [["Cs", "4b", 0, 0.5, 0], ["Pa", "2a", 0, 0, 0.2341], ["O", "2a", 0, 0, 0.0692], ["I", "2a", 0, 0, 0.5058], ["I", "8c", 0.2544, 0.2544, 0.2512]], "relaxed_in": "r²SCAN+rVV10", "starting_structure": "a calculated one from the Alexandria database"}, "ground_state": {"method": "r²SCAN+rVV10", "program": "dft", "energy_above_hull_meV_per_atom": 46, "band_gap_eV": 2.25, "band_gap_with_spin_orbit_eV": 1.91, "magnetic_order": "none"}, "run_times": {"this_property": ["HSE06 single point with band energies, 2 runs (9 atoms): 33 s (2×2×2 k-mesh, bands at 1 k-point) and 96 s (3×3×3 k-mesh, bands at 4 k-points) on 16 vCPUs (Intel Xeon).", "HSE06+SOC single point with band energies (9 atoms, 2×2×2 k-mesh, bands at 1 k-point): 2.6 min on 16 vCPUs (Intel Xeon).", "Together these used 77 vCPU-minutes."]}}